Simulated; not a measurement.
{"formula": "Ba2Ni3N2", "space_group": "Aea2", "property": "magnetic ground state among collinear orders", "method": {"name": "r²SCAN", "program": "dft", "known_error": "On metals of V to Ni other than oxides and halides in our tests, it told rightly whether a magnet has a net moment or is an antiferromagnet in 82 of 96, made strong magnets' net moments 14% too large on average, and gave moments to 13 of 22 that have no magnetic order. Its competing phases and elements may have used any of our builds. Put on one zero, their energies agreed within 0.13 meV per atom in nine of ten, but about one magnetic run in fifty ended in another state."}, "notes": ["The moments are spins alone, and a site's is that within a sphere whose radius is about 0.4 of its atom's shortest bond.", "A label such as Ni1 counts that element's sites, in the structure's order.", "The polarisation is averaged over about 0.1 eV.", "Moments that are too large can reverse the polarisation's sign, as they do in iron.", "In our tests r²SCAN made most magnetic metals' net moments too large, a few by over half. A weak moment can be several times too large, and even a large one may not be real."], "caution": "Some of these results are doubtful; see the notes after them.", "structure": {"cell": {"a": 7.375, "b": 10.341, "c": 7.072}, "sites": [["Ba", "8b", 0.0904, 0.1687, 0], ["Ni", "4a", 0, 0, 0.4884], ["Ni", "8b", 0.2477, 0.4255, 0.7502], ["N", "8b", 0.2292, 0.4275, 0.0007]], "relaxed_in": "r²SCAN", "starting_structure": "a calculated one from the Materials Project"}, "values": {"magnetic_order": "ferromagnetic", "kind_of_order_is_decided_in_this_method": false, "net_moment_μB_per_formula_unit": 1.18, "magnetisation_T": 0.1, "site_moments_μB": {"Ni1": 0.29, "Ni2": 0.38, "N": 0.1}, "spin_polarisation_at_fermi_level_percent": 5, "list_of_orders": [{"order": "parallel spins", "energy_meV_per_magnetic_atom": 0}, {"order": "spins opposed in none of the Ni2–Ni2 pairs at 3.97 Å and all of the Ni1–Ni2 pairs at 5.07 Å", "energy_meV_per_magnetic_atom": 0.6}, {"order": "spins opposed in all of the Ni2–Ni2 pairs at 3.97 Å (0.3 μB on only 2/3 of the Ni)", "energy_meV_per_magnetic_atom": 15.3}]}, "ground_state": {"method": "r²SCAN", "program": "dft", "energy_above_hull_meV_per_atom": 18}, "notes_on_the_results": {"notes": ["By their coarse meshes of k-points, the list's energies can be several meV off.", "The magnetic order is undecided, since the lowest states are too close to rank with confidence. One of them has opposed spins and no net moment, and the values are for another. The pairs that N bridges at over 140° are Ni–N–Ni at 3.54 Å (170°). DFT often gives a metal weak moments that the real one lacks, so this one's may not be real.", "This is the lowest state found from 19 collinear starts. The list's distances and energies, per Ni, are from rougher runs with fewer k-points, on the structure relaxed from parallel spins. With the two compared states relaxed and with the full k-points, the best other state lies 0.1 meV per Ni higher. The list leaves out the state without moments, which lies at +16.9.", "Without a U, r²SCAN may turn an insulating nitride with moments into a metal: in our tests HSE06 opened a gap of over 0.3 eV in 12 of 40 such metals."]}}